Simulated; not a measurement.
{"formula": "CsTlPuSe3", "space_group": "P2_1/m", "property": "a calculation that gave no result", "of": {"calculation": "an absorption spectrum", "settings": {"gap": "HSE06", "wavelength": 589, "thickness": 500}}, "method": {"name": "an absorption spectrum, for the crystal as relaxed in r²SCAN+rVV10", "program": "dft"}, "notes": ["The remaining notes are on the crystal's structure and ground state.", "A partly filled 5f shell has several states in r²SCAN, and a calculation can end in one that is up to 0.1 eV per atom above the lowest, with another gap and another ranking of the magnetic orders.", "The ground state leaves out spin–orbit coupling, which may narrow or close its gap.", "r²SCAN+rVV10 can choose the wrong magnetic order, or give one to a crystal that really has none."], "caution": "The crystal's structure or ground state is in some doubt; see the notes after the results.", "structure": {"cell": {"a": 8.907, "b": 4.319, "c": 10.327, "beta": 96.81}, "sites": [["Cs", "2e", 0.089, 0.25, 0.1851], ["Tl", "2e", 0.7484, 0.25, 0.5075], ["Pu", "2e", 0.4142, 0.25, 0.8286], ["Se", "2e", 0.15, 0.25, 0.6681], ["Se", "2e", 0.4766, 0.25, 0.3098], ["Se", "2e", 0.6871, 0.25, 0.014]], "relaxed_in": "r²SCAN+rVV10", "starting_structure": "a calculated one from the Alexandria database"}, "ground_state": {"method": "r²SCAN+rVV10", "program": "dft", "energy_above_hull_meV_per_atom": 26, "magnetic_order": "antiferromagnetic"}, "notes_on_the_results": {"notes": ["The electrons settled in another state when the spectrum was calculated.", "The remaining notes are on the crystal's structure and ground state.", "The ground state's moments on plutonium are the spins alone, without the orbital moments that spin–orbit coupling brings. The real moments on plutonium, and their order, may be quite different, or they may vanish.", "In r²SCAN+rVV10, a gap as narrow as this crystal's is often half the real one, or less."]}, "run_times": {"this_calculation": ["r²SCAN+rVV10 single point with independent-particle optics (24 atoms, 50 k-points, 184 empty bands, k·p interpolation between the k-points, spin-polarised): 82 min on 16 vCPUs (Intel Xeon)."]}}